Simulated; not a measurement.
{"formula": "Hf3Ti2Bi4", "space_group": "C2/m", "property": "magnetic ground state among collinear orders", "method": {"name": "r²SCAN", "program": "dft", "known_error": "On metals with no moment on V to Ni or in an f shell in our tests, it told rightly whether a magnet has a net moment or is an antiferromagnet in 4 of 7, gave moments to 7 of 18 that have no magnetic order, and made weak magnets' moments several times too large. Its competing phases and elements may have used any of our builds. Put on one zero, their energies agreed within 0.13 meV per atom in nine of ten, but about one magnetic run in fifty ended in another state."}, "notes": ["The moments are spins alone, and a site's is that within a sphere whose radius is about 0.4 of its atom's shortest bond.", "A label such as Hf2 counts that element's sites, in the structure's order.", "The values with spin–orbit coupling rest on a further run, with no atom moved and the spins started along c. All the others leave it out.", "r²SCAN can give a metal moments that are too large, or that the real one lacks, and can choose the wrong order."], "caution": "Some of these results are doubtful; see the notes after them.", "values": {"magnetic_order": "antiferromagnetic", "kind_of_order_is_decided_in_this_method": true, "net_moment_μB_per_formula_unit": 0.0, "site_moments_μB": {"Hf2": [0.04, -0.04], "Ti": [0.8, -0.8]}, "with_spin_orbit": {"sizes_of_spin_moments_μB": {"Ti": 0.81}}, "without_it_on_the_same_k_points": {"sizes_of_spin_moments_μB": {"Ti": 0.79}}, "list_of_orders": [{"order": "the ground state's order (spins opposed in none of the Ti–Ti pairs at 2.77 Å, all at 5.61 Å and all at 7.41 Å)", "energy_meV_per_magnetic_atom": -10.0}, {"order": "spins opposed in none of the Ti–Ti pairs at 2.77 Å, all at 5.61 Å and none at 7.41 Å", "energy_meV_per_magnetic_atom": -8.7}, {"order": "spins opposed in none of the Ti–Ti pairs at 2.77 Å, none at 5.61 Å and all at 7.41 Å", "energy_meV_per_magnetic_atom": -4.1}, {"order": "parallel spins", "energy_meV_per_magnetic_atom": 0}, {"order": "spins opposed in all of the Ti–Ti pairs at 2.77 Å, all at 5.61 Å and none at 7.41 Å (0.4 μB on Ti)", "energy_meV_per_magnetic_atom": 47}]}, "structure": {"cell": {"a": 14.459, "b": 3.907, "c": 9.501, "beta": 128.79}, "sites": [["Hf", "2a", 0, 0, 0], ["Hf", "4i", 0.3545, 0, 0.3242], ["Ti", "4i", 0.3029, 0, 0.6335], ["Bi", "4i", 0.0396, 0, 0.3573], ["Bi", "4i", 0.3309, 0, 0.9619]], "relaxed_in": "r²SCAN", "starting_structure": "a calculated one from the Alexandria database"}, "ground_state": {"method": "r²SCAN", "program": "dft", "energy_above_hull_meV_per_atom": 86}, "notes_on_the_results": {"notes": ["By their coarse meshes of k-points, the list's energies can be several meV off.", "Spins are parallel out to 3.91 Å, and opposed in all of the Ti–Ti pairs at 5.59 Å and in none at 6.19 Å. The spins form (1 0 −1) layers 1.5 to 3.2 Å apart, two up and two down.", "This is the lowest state found from 13 collinear starts. The list's distances and energies, per Ti, are from rougher runs with fewer k-points, on the structure relaxed from parallel spins. With the two compared states relaxed and with the full k-points, this state lies 12.2 meV per Ti below parallel spins. The list leaves out further states, from +17.7 up."]}}